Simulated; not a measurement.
{"formula": "Rb2NaVS4", "space_group": "Fddd", "property": "relaxed structure and formation energy", "method": {"name": "r²SCAN+rVV10", "program": "dft"}, "notes": ["A learned potential took the relaxation's first steps, and DFT finished it. No distortion of lower symmetry was looked for, except any that an order of spins or orbitals brings, so the crystal may be unstable against one.", "The hull is built from a list of measured and predicted phases of these elements, in the same method. Most of those were relaxed by a learned potential and then loosely by DFT, which in a few left the potential's cell as it was.", "In our tests the cohesive energies of 22 transition metals missed by 0.4 eV per atom on average, and a compound carries its elements' errors in proportion.", "The formation energy is relative to bcc Rb, bcc Na, bcc V and orthorhombic S₈.", "Our list of phases has no other structure of this formula, so none was compared.", "The gap in r²SCAN+rVV10 is typically 20 to 30% too narrow, by our tests."], "structure": {"origin_choice": 2, "cell": {"a": 6.469, "b": 13.114, "c": 22.461}, "sites": [["Rb", "16g", 0.125, 0.125, 0.4437], ["Na", "8a", 0.125, 0.125, 0.125], ["V", "8b", 0.125, 0.125, 0.625], ["S", "32h", 0.063, 0.2782, 0.9305]], "relaxed_in": "r²SCAN+rVV10", "before_relaxation": {"source": "a calculated one, made by putting other elements into a structure from the Materials Project or the Crystallography Open Database and relaxing it with the learned potential PET-OMat", "space_group": "Fddd", "origin_choice": 2, "cell": {"a": 6.603, "b": 13.56, "c": 22.916}, "sites": [["Rb", "16g", 0.125, 0.125, 0.4442], ["Na", "8a", 0.125, 0.125, 0.125], ["V", "8b", 0.125, 0.125, 0.625], ["S", "32h", 0.0608, 0.2806, 0.9296]]}}, "values": {"formation_energy_eV_per_atom": -1.306, "energy_above_hull_meV_per_atom": 45, "cohesive_energy_eV_per_atom": 3.81, "band_gap_eV": 1.91, "gap_is_direct": true, "least_direct_gap_eV": 1.91, "density_g_per_cm3": 2.6, "volume_Å3_per_atom": 29.77, "magnetic_order": "none", "dimensions_of_bonding": 3, "is_polar": false, "nearest_neighbours_Å": {"V–S": 2.16, "Na–S": 2.69, "Rb–S": 3.33}, "neighbours": {"Rb": "6 S (2 at 3.33, 2 at 3.46 and 2 at 3.49 Å) [2 more S at 4.16 Å]", "Na": "4 S at 2.69 Å [NaS₄, with angles of 83, 124 and 125°]", "V": "4 S at 2.16 Å [VS₄ tetrahedron]", "S": "1 V at 2.16 Å, 1 Na at 2.69 Å and 3 Rb (1 at 3.33, 1 at 3.46 and 1 at 3.49 Å)"}, "shortest_distances_of_other_pairs_Å": {"Na–V": 3.23, "Rb–Na": 3.97, "Rb–V": 3.97}, "lowest_mixture_of_other_formulas": [{"formula": "Rb3VS4", "space_group": "Pnma", "share_of_atoms": 0.667, "formation_energy_eV_per_atom": -1.405, "structure_is_from": "the Materials Project"}, {"formula": "Na3VS4", "space_group": "P-42_1c", "share_of_atoms": 0.333, "formation_energy_eV_per_atom": -1.242, "structure_is_from": "the Materials Project"}], "energy_above_that_mixture_meV_per_atom": 45}, "notes_on_the_results": {"notes": ["Through its 4 S, Na shares edges with 2 V. Through its 4 S, V shares edges with 2 Na. That count leaves out Rb.", "No moments survive from a start with parallel spins.", "The band gap is direct, at Γ."], "on_the_method": {"known_error": "On compounds with a large volume per atom in our tests, it missed measured formation enthalpies by 0.06 eV per atom and volumes by 1.7% on average. Its competing phases and elements may have used any of our builds. Put on one zero, their energies agreed within 0.13 meV per atom in nine of ten, but about one magnetic run in fifty ended in another state."}}, "run_times": {"relaxation_and_ground_state": ["The learned potential PET-OMat, first guess at the structure, which DFT may not use (16 atoms): 9 s on 4 vCPUs (AMD EPYC).", "r²SCAN+rVV10 single point (16 atoms, 20 k-points, spin-polarised): 29 s on 4 vCPUs (Intel Xeon).", "r²SCAN+rVV10 single point (16 atoms, 96 k-points): 14 s on 16 vCPUs (Intel Xeon).", "r²SCAN+rVV10 relaxation (16 atoms, 20 k-points, 6 steps): 15 s on 16 vCPUs (Intel Xeon).", "r²SCAN+rVV10 single point with band energies (16 atoms, 20 k-points, bands at 47 k-points): 18 s on 16 vCPUs (Intel Xeon).", "r²SCAN+rVV10 single point with band energies (16 atoms, 20 k-points, bands at 5 k-points): 20 s on 4 vCPUs (Intel Xeon).", "Together these used 16 vCPU-minutes."]}}